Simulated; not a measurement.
{"formula": "Ag2Cr2TiS6", "space_group": "P-31m", "property": "orbital make-up of the electronic states", "method": {"name": "r²SCAN, with Löwdin's projections of the states", "program": "our DFT code", "known_error": "In our tests on 61 crystals, our DFT code and VASP agreed within 0.05 eV on a centre and 1 point on a share nine times in ten, but another choice of orbitals often changes a share by 10 to 60% of itself, and typically moves a centre by 0.1 eV, or by 0.3 for an early metal's d and 0.7 for a metal's p."}, "notes": ["Our DFT code projects the states on free atoms' orbitals, made orthogonal by Löwdin's method, and our own script averages over energy, so counts and shares are approximate.", "A shell's centre is the mean energy of the middle 80% of its filled states, over all its element's atoms, and its marks are the means around their 10% and 90% points. Its count includes its share of the bonds, so a formally empty shell has one too.", "The shares of the highest filled and the lowest empty state are means over any states that are degenerate with them. Those within 0.3 eV can differ, since a flatter band nearby can outweigh that state.", "The rest of the states lies in shells that aren't named, such as most elements' outer s, or in no orbital, as between the atoms. Most metals' empty p shells aren't projected on, so their neighbours' counts and shares take in part of that weight.", "The remaining notes are on the crystal's structure and ground state.", "r²SCAN can choose the wrong magnetic order, or give one to a crystal that really has none."], "caution": "The crystal's structure or ground state is in some doubt; see the notes after the results.", "values": {"filled_shells": {"Ag 4d": {"electrons_per_atom": 9.8, "centre_eV": -3.55, "lower_mark_eV": -4.8, "upper_mark_eV": -1.8}, "Cr 3d": {"electrons_per_atom": 4.7, "centre_eV": -2.39, "lower_mark_eV": -5.7, "upper_mark_eV": -0.8}, "Ti 3d": {"electrons_per_atom": 2.6, "centre_eV": -3.29, "lower_mark_eV": null, "upper_mark_eV": -1.2}, "S 3p": {"electrons_per_atom": 4.7, "centre_eV": -3.31, "lower_mark_eV": -5.4, "upper_mark_eV": -1.0}}, "shares_within_0.3_eV_of_the_valence_band_top_percent": {"S 3p": 70, "Ag 4d": 14, "Cr 3d": 11, "Ti 3d": 2, "the rest": 3}, "shares_within_0.3_eV_of_the_conduction_band_bottom_percent": {"Ti 3d": 67, "Cr 3d": 12, "S 3p": 11, "Ag 4d": 1, "the rest": 8}, "shares_of_the_highest_filled_state_percent": {"S 3p": 68, "Ag 4d": 19, "Cr 3d": 10, "the rest": 2}, "shares_of_the_lowest_empty_state_percent": {"Ti 3d": 61, "Cr 3d": 19, "S 3p": 10, "Ag 4d": 2, "the rest": 9}}, "structure": {"cell": {"a": 6.037, "c": 6.423}, "sites": [["Ag", "2c", "1/3", "2/3", 0], ["Cr", "2d", "1/3", "2/3", 0.5], ["Ti", "1b", 0, 0, 0.5], ["S", "6k", 0.3338, 0, 0.2886]], "relaxed_in": "r²SCAN", "starting_structure": "a calculated one from the Alexandria database"}, "ground_state": {"method": "r²SCAN", "program": "our DFT code", "energy_above_hull_meV_per_atom": 24, "magnetic_order": "antiferromagnetic"}, "notes_on_the_results": {"notes": ["Part of Ti 3d lies far down, among the s bands, which pull its lower mark down to −8.2 eV, so that isn't given as a value.", "Energies are from the valence-band top, and states are counted down to −12 eV, or −17 for Cr 3d, Ti 3d and S 3p. A shell may have gaps between its marks, so its centre is a mean and needn't be a level. Weight in a distant band can pull a mark far out, and the centre too.", "The remaining notes are on the crystal's structure and ground state.", "The crystal's relaxation began in space group C2/m with 11 atoms in the primitive cell, and ended within 0.03 Å of the higher symmetry of space group P-31m.", "Without a U, the gap in r²SCAN of a compound with moments on an open d shell can be several times too narrow."]}, "run_times": {"this_property": ["Our DFT code, r²SCAN single point with density of states (22 atoms, 108 k-points, 605-point k-mesh for the density of states, spin-polarised): 80 s on 16 vCPUs (AMD EPYC)."]}}